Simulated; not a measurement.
{"formula": "Ba2CaTe3", "space_group": "Fddd", "property": "band gap", "method": {"name": "HSE06, without phonons or spin–orbit coupling, but for the values that name the coupling", "program": "dft", "known_error": "In our tests on 150 semiconductors to which it gave 1 to 4 eV, HSE06 missed the measured gap by 0.3 eV on average, and was up to about 1 eV too narrow in ionic ones."}, "notes": ["The change that spin–orbit coupling makes to the gap is from HSE06 made self-consistent with it.", "HSE06's band edges weren't searched for again with the coupling, so its gap with that may really be narrower.", "In our tests on 16 gaps under 4 eV, HSE06 with the coupling was 0.2 eV narrower than measured on average, and it can be 1 eV narrower in an ionic crystal.", "Coordinates of k are in the reciprocal axes of the conventional cell."], "caution": "The crystal's structure or ground state is in some doubt; see the notes after the results.", "structure": {"origin_choice": 2, "cell": {"a": 9.608, "b": 13.616, "c": 28.826}, "sites": [["Ba", "16g", 0.125, 0.125, 0.0431], ["Ba", "16g", 0.125, 0.125, 0.3731], ["Ca", "16g", 0.125, 0.125, 0.5412], ["Te", "16e", 0.3948, 0.125, 0.125], ["Te", "32h", 0.1152, 0.3663, 0.7119]], "relaxed_in": "r²SCAN+rVV10", "starting_structure": "a calculated one from the Alexandria database"}, "values": {"band_gap_eV": 2.21, "gap_type": "direct", "valence_top_at": "Γ", "conduction_bottom_at": "Γ", "least_direct_gap_eV": 2.21, "band_gap_with_spin_orbit_eV": 1.92, "least_direct_gap_with_spin_orbit_eV": 1.92}, "ground_state": {"method": "r²SCAN+rVV10", "program": "dft", "energy_above_hull_meV_per_atom": 32, "band_gap_eV": 1.83, "band_gap_with_spin_orbit_eV": 1.56, "magnetic_order": "none"}, "notes_on_the_results": {"notes": ["The conduction bands are as low at the zone-boundary point k = (0, 1, 0), to within 0.01 eV.", "The remaining notes are on the crystal's structure and ground state.", "Another structure of this formula, one from OQMD in space group P-3m1, lies 7 meV per atom below the crystal.", "The ground state's band edges weren't searched for again with spin–orbit coupling, so its gap with that may be too wide."]}, "run_times": {"this_property": ["HSE06 single point with band energies, 2 runs (24 atoms, 9 k-points): 32 s (bands at 1 k-point) and 39 s (bands at 3 k-points) on 32 vCPUs (Intel Xeon).", "HSE06+SOC single point with band energies (24 atoms, 9 k-points, bands at 1 k-point): 3.6 min on 32 vCPUs (Intel Xeon).", "Together these used 2.5 vCPU-hours."]}}